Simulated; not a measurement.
{"formula": "AgPd(IO3)3", "space_group": "P-1", "property": "band gap under pressure", "method": {"name": "r²SCAN, from cells of slightly less and more volume with the shape and atoms relaxed, at 0 K", "program": "dft", "known_error": "In our tests of r²SCAN on nine mostly stiff crystals without moments, the gap's dE/d ln V was on average 1.0 eV from the measured one and its dE/dP 7 meV per GPa, though a soft crystal's error per GPa can be many times that."}, "notes": ["The slopes leave out spin–orbit coupling, which can change them.", "The remaining notes are on the crystal's structure and ground state.", "r²SCAN puts Cu's and Ag's filled d levels too high, so such a compound's gap is typically 0.8 to 1.5 eV too narrow, and can close."], "caution": "Some of these results are doubtful; see the notes after them.", "values": {"gap_slope_with_pressure_meV_per_GPa": -16.7, "gap_slope_with_log_volume_eV": 0.42, "least_direct_gap_slope_with_log_volume_eV": 0.07, "hydrostatic_bulk_modulus_GPa": 25.1}, "structure": {"cell": {"a": 7.385, "b": 8.078, "c": 8.519, "alpha": 63.18, "beta": 76.7, "gamma": 82.74}, "sites": [["Ag", "2i", 0.3085, 0.164, 0.1635], ["Pd", "1a", 0, 0, 0], ["Pd", "1b", 0, 0, 0.5], ["I", "2i", 0.2588, 0.6448, 0.7632], ["I", "2i", 0.2815, 0.2054, 0.5992], ["I", "2i", 0.3045, 0.7114, 0.2145], ["O", "2i", 0.0817, 0.2222, 0.7703], ["O", "2i", 0.107, 0.861, 0.7236], ["O", "2i", 0.137, 0.2272, 0.438], ["O", "2i", 0.2198, 0.56, 0.0018], ["O", "2i", 0.2724, 0.9329, 0.014], ["O", "2i", 0.3253, 0.4466, 0.5065], ["O", "2i", 0.3319, 0.828, 0.3469], ["O", "2i", 0.4512, 0.3282, 0.8649], ["O", "2i", 0.4781, 0.764, 0.6874]], "relaxed_in": "r²SCAN", "starting_structure": "a measured one from the Crystallography Open Database"}, "ground_state": {"method": "r²SCAN", "program": "dft", "energy_above_hull_meV_per_atom": 6, "band_gap_eV": 1.87, "band_gap_with_spin_orbit_eV": 1.81, "magnetic_order": "none"}, "notes_on_the_results": {"notes": ["With 2% less and more volume (steps of 0.02 in ln V), and the shape and atoms relaxed, the pressure changes by +0.56 and −0.45 GPa, which is a bulk modulus of 25.1 GPa. Each 1% of volume changes a by 0.69%, b by 0.37% and c by −0.17%, and the angles too.", "The r²SCAN gap changes by −10 meV when squeezed and by +6 meV when stretched, so dE/d ln V is 0.42 eV and dE/dP is −16.7 meV per GPa.", "The least direct gap changes by −3 meV when squeezed and by 0 meV when stretched, so its dE/d ln V is 0.07 eV and its dE/dP is −2.9 meV per GPa. The two sides differ, so that slope is rough.", "A slope of under 1 eV in the volume is within the method's error, so even its sign is unsure."]}, "run_times": {"this_property": ["r²SCAN relaxation in a fixed cell, 11 runs (28 atoms, 100 k-points): from 63 s (3 steps) to 3.3 min (7 steps) on 16 vCPUs, summing to 20 min.", "r²SCAN single point with band energies, 3 runs (28 atoms, bands at 54 k-points): from 18 s (3×3×3 k-mesh) to 33 s (36 k-points) on 16 vCPUs (Intel Xeon), summing to 83 s.", "Together these used 5.8 vCPU-hours."]}}